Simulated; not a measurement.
{"title": "First ligand exchange, on hydroxylated α-Al₂O₃(0001), with 15.3 bridging OH per nm²: InMe₂(dmp) binds at O–H and loses Me as CH₄", "sort": "first ligand exchange", "process": "Steps of this sort occur in a precursor's half-cycle of atomic layer deposition. These molecules and this surface are one of many combinations that were calculated for comparison, and need not be a working process.", "equation": "O–H* + InMe₂(dmp) → O–InMe(dmp)* + CH₄", "notation": "A star marks what is bound to the surface. Me is methyl and dmp is 3-dimethylaminopropyl.", "surface": "hydroxylated α-Al₂O₃(0001), with 15.3 bridging OH per nm²", "molecules": ["InMe₂(dmp), (3-dimethylaminopropyl)dimethylindium (DADI)", "CH₄, methane"], "series": [{"series": "on several surfaces: InMe₂(dmp) binds at X–H and loses Me as CH₄", "what_changes": "the surface", "here": "hydroxylated α-Al₂O₃(0001), with 15.3 bridging OH per nm²"}, {"series": "on hydroxylated α-Al₂O₃(0001), with 15.3 bridging OH per nm²: a precursor of In binds at O–H and loses Me as CH₄", "what_changes": "the rest of the precursor", "here": "InMe₂(dmp)"}], "method": {"slab": "The slab was cut from the bulk crystal, with 4 Al–O₃–Al layers, of which the lowest is held. Each outer Al was replaced by three H. Its back is bare and relaxed. The cell has r²SCAN+rVV10's own lattice constants. For this record DFT relaxed all but the 35 held atoms of the slab's 154 (Al₄₉H₂₁O₈₄), in a periodic cell of 12.58 by 12.58 Å at 120° (1.37 nm²) that is 27.5 Å high. Any DFT that went into making the slab beforehand, as for its lattice constants, was done in our DFT code, another plane-wave PAW code.", "dft": "Plane-wave PAW DFT in VASP 6.6.1, with a cutoff of 500 eV, the Γ point alone, Gaussian smearing of 0.01 eV and a dipole correction. Each gas is one molecule in a box, at the same cutoff. The PAW datasets are VASP's Al, C_GW_new, H_GW, In_d, N_GW_new and O_GW_new, whose projectors are applied in real space on slabs. Structures were converged on r²SCAN+rVV10's own forces, to 0.03 eV/Å unless a doubt says otherwise, by our optimiser, in which a learned potential only chooses the next point. Each energy is then a single point from a fresh start, with its total moment held at a whole number. Where a closed shell on a slab had orbitals that polarise easily, or a narrow gap, a start with opposed moments was tried too, and a triplet if that won, if the gap was narrow or, in r²SCAN+rVV10, if one atom had filled and empty levels close together. A molecule with a small gap was tried at other total moments. Other methods began from r²SCAN+rVV10's moments, and on a slab kept an open shell's total. The lowest state is given, and that search can miss a lower one. The values in HSE06-D3(BJ), rev-vdW-DF2 and RPBE are such single points on r²SCAN+rVV10's structures, and not those methods' own minima or saddles. RPBE has no dispersion term, so can put a state that dispersion binds, as it does a large adsorbed molecule, far too high. Short launches in RPBE start each run, seed its spins, and print the charges of r²SCAN+rVV10's orbitals, which they then hold still. Their energies and forces, of which VASP can warn, aren't used.", "search": "Paths were searched with the potential PET-MAD (PET-MAD-S 1.6, learned from r²SCAN without spin), with D3(BJ) added. From 28 choices of reacting atoms it relaxed 262 poses with the bonds half made, tried to climb from 39 of them to saddles, and drove the bonds from 20 other starts, and found 56 paths, repeats included. The choices were of these sorts: at an OH bonded to two Al, with that group's own hydrogen; at an OH bonded to two Al, with the proton of a neighbour, an OH bonded to two Al; at an OH bonded to two Al, with that group's own hydrogen, from a start that also touches an OH bonded to two Al. A second learned potential made 185 further searches for saddles and relaxed 200 poses of the adsorbed gas. The path that is given began as the second potential's proposal. 9 of the lowest paths were then tried in DFT. The record gives one that runs downhill from the gas if there is one, and otherwise the lowest, preferring those without side reactions. Each saddle has a negative curvature in DFT, and was followed down on both sides. A lower path, or another reaction altogether, may exist. Any barrier between the gas and the path's start wasn't searched for in DFT.", "zero_point_terms": "They are harmonic, from the vibrations of 20 atoms at and around the reacting bonds, with all the others held. Each is for r²SCAN+rVV10's own states, and needn't suit a method whose value is between others. None is given for a value whose free molecule isn't wholly among those atoms. DFT's are from central differences of 0.03 Å, which soften the turning of an X–H, so that a free H₂'s or HF's reads up to about 200i cm⁻¹. "}, "known_errors": ["This sort of step missed our check against measurements. Against 4 measured apparent activation energies, of silanes with silica's OH and of water with Al–CH₃, with zero-point terms added, r²SCAN+rVV10 was off by 0.27 eV on average (31% of their mean size), and too low in 2. On the same structures the error was 0.26 eV (30%) in HSE06-D3(BJ), 0.28 eV (33%) in rev-vdW-DF2, 0.48 eV (56%) in RPBE. Of 5 differences over 0.3 eV between those cases, r²SCAN+rVV10 had the right sign in 3, and was off by 0.45 eV (55%) on average. One reference was measured in supercritical CO₂, and one is our slope through two measured rates. No barrier of a metal precursor, or on a nitride, was checked. As a rough test of energies, one molecule's ligand exchanges in r²SCAN+rVV10 released this share of a whole cycle's measured heat, which includes the film's condensation: 72% for Al₂O₃. These checks, and any counts of repeated searches, are from calculations in our DFT code, another code. On our DFT code's structures for 81 cases, VASP's barriers and energies differed from that code's by a mean 0.016 eV in r²SCAN+rVV10 (1.4% of their mean size), by 0.009 eV or less in HSE06-D3(BJ) and RPBE (under 1%), and by 0.031 eV in rev-vdW-DF2 (3%). In the 38 quickest of 64 cases that were repeated whole, r²SCAN+rVV10's values differed by a median 0.013 eV (1%). But three of those searches ended with another path or site, and had values up to fourfold, or 1.5 eV, apart.", "In 97 random steps of this kind, searched with one potential, a second search with twice the tries found a path more than 0.1 eV lower, or one with no barrier, in 16, where barriers averaged 0.9 eV. Three slower ones hadn't ended, and neither search can find a mechanism that wasn't among its routes.", "In our DFT code, a finer k-mesh moved barriers and reaction energies by under 0.01 eV on average (under 1%), and by 0.17 eV at most.", "Energies are electronic ones, extrapolated to no smearing, with no zero-point, thermal or entropy terms and no spin–orbit coupling. They hold for this slab and coverage, and the slab's size wasn't varied for this case."], "reacting_bonds": {"site_and_mechanism": "at an OH bonded to two Al, with the proton of a neighbour, an OH bonded to two Al", "bonds_to_form": ["H135–C156", "In155–O128"], "bonds_to_break": ["O114–H135", "In155–C156"]}, "outcome": "Three saddles were found on the path.", "values": [{"quantity": "barrier", "definition": "The energy of saddle 3 less that of intermediate 3. It's the path's largest rise from a minimum to a later saddle. In RPBE, another of the path's saddles or minima gives a larger value, which is the one given.", "eV": {"r²SCAN+rVV10": 0.99, "HSE06-D3(BJ)": 1.1, "rev-vdW-DF2": 0.99, "RPBE": 1.46}, "agreement": "The slab's 3 methods with dispersion span 0.11 eV, or 11% of r²SCAN+rVV10's value.", "zero_point_term_to_add_eV": {"r²SCAN+rVV10": -0.13}}, {"quantity": "saddle's energy from the gas", "definition": "The energy of saddle 3 less that of the reactants apart. It's negative where the saddle lies below the gas's level.", "eV": {"r²SCAN+rVV10": -0.09, "HSE06-D3(BJ)": -0.13, "rev-vdW-DF2": 0.07, "RPBE": 1.87}, "agreement": "The slab's 3 methods with dispersion disagree on the sign, and span 0.20 eV. RPBE, without dispersion, has the opposite sign to r²SCAN+rVV10."}, {"quantity": "reverse barrier", "definition": "The energy of saddle 3 less that of the path's end. It's the largest such rise on the way back from the path's end.", "eV": {"r²SCAN+rVV10": 1.45, "HSE06-D3(BJ)": 1.51, "rev-vdW-DF2": 1.46, "RPBE": 1.71}, "agreement": "The slab's 3 methods with dispersion span 0.06 eV, or 4% of r²SCAN+rVV10's value.", "zero_point_term_to_add_eV": {"r²SCAN+rVV10": -0.11}}, {"quantity": "largest rise", "definition": "Each method's own largest rise from one state to a later one, between the reactants and the products, among the states that it calculated. In r²SCAN+rVV10 it's from intermediate 3 to saddle 3.", "eV": {"r²SCAN+rVV10": 0.99, "HSE06-D3(BJ)": 1.1, "rev-vdW-DF2": 0.99, "RPBE": 1.87}, "agreement": "The slab's 3 methods with dispersion span 0.11 eV, or 11% of r²SCAN+rVV10's value.", "zero_point_term_to_add_eV": {"r²SCAN+rVV10": -0.13}}, {"quantity": "adsorption energy", "definition": "The energy of intermediate 3 less that of the reactants apart. It's negative where the gas binds. The value includes a change in the gas, in which In155–N167 parted. Only places near the reacting sites were searched.", "eV": {"r²SCAN+rVV10": -1.09, "HSE06-D3(BJ)": -1.24, "rev-vdW-DF2": -0.93, "RPBE": 0.64}, "agreement": "The slab's 3 methods with dispersion agree on the sign, and span 0.31 eV, or 28% of r²SCAN+rVV10's value. RPBE, without dispersion, has the opposite sign to r²SCAN+rVV10."}, {"quantity": "reaction energy", "definition": "The energy of the products apart less that of the reactants apart. It's negative where the step releases energy. The surface after was relaxed from this path's end, and may not be in its lowest form.", "eV": {"r²SCAN+rVV10": -1.28, "HSE06-D3(BJ)": -1.39, "rev-vdW-DF2": -1.18, "RPBE": 0.0}, "agreement": "The slab's 3 methods with dispersion agree on the sign, and span 0.21 eV, or 16% of r²SCAN+rVV10's value."}, {"quantity": "reaction energy to the lowest product found", "definition": "The same equation's energy, to the lowest product of a separate search over sites and conformers, which a learned potential proposed and DFT relaxed. No path to that product was calculated. This case's series take this value. Its route or site, before it relaxed: at an OH bonded to two Al, with that group's own hydrogen, from a start that also touches an OH bonded to two Al. In it O115 is bonded to H136, Al111 and Al101; O125 is bonded to Al111, Al104 and In155; In155 is bonded to O125, C160, C164, O132 and N167.", "eV": {"r²SCAN+rVV10": -1.41, "HSE06-D3(BJ)": -1.46, "rev-vdW-DF2": -1.23, "RPBE": -0.02}, "agreement": "The slab's 3 methods with dispersion agree on the sign, and span 0.23 eV, or 16% of r²SCAN+rVV10's value."}, {"quantity": "reaction energy before anything leaves", "definition": "The energy of the path's end less that of the reactants apart.", "eV": {"r²SCAN+rVV10": -1.54, "HSE06-D3(BJ)": -1.64, "rev-vdW-DF2": -1.4, "RPBE": 0.16}, "agreement": "The slab's 3 methods with dispersion agree on the sign, and span 0.24 eV, or 16% of r²SCAN+rVV10's value. RPBE, without dispersion, has the opposite sign to r²SCAN+rVV10."}, {"quantity": "desorption energy of what leaves", "definition": "The energy of the products apart less that of the path's end. It includes the surface's relaxation afterwards, and no barrier to it was searched for.", "eV": {"r²SCAN+rVV10": 0.26, "HSE06-D3(BJ)": 0.25, "rev-vdW-DF2": 0.22, "RPBE": -0.16}, "agreement": "The slab's 3 methods with dispersion agree on the sign, and span 0.04 eV, or 15% of r²SCAN+rVV10's value. RPBE, without dispersion, has the opposite sign to r²SCAN+rVV10.", "zero_point_term_to_add_eV": {"r²SCAN+rVV10": -0.03}}], "rate_constants": {"about": "log₁₀ of rates in s⁻¹ over one saddle at one site, by harmonic transition-state theory. Each takes its method's energies, and r²SCAN+rVV10's quantum vibrations of the atoms that the zero-point terms cover, with those under 50 cm⁻¹ raised to that. The spread is that of the methods with dispersion. It isn't the whole error, since tunnelling, other paths, anharmonic motion and the other atoms' entropy are left out. None is given where a barrier is too low for the theory, or from a molecule that the method binds by under 3kT. They haven't been checked against measurements, and aren't rates of growth or etching.", "tables": [{"of": "From intermediate 3 over saddle 3. The molecule can desorb instead, so this doesn't rank gases by how readily they react. In RPBE another saddle or minimum gives a larger rise, so there the step is probably slower.", "rates": [{"celsius": 100, "log10_per_second": {"r²SCAN+rVV10": 0.7, "HSE06-D3(BJ)": -0.8, "rev-vdW-DF2": 0.7, "RPBE": null}, "spread_in_decades": 1.5}, {"celsius": 200, "log10_per_second": {"r²SCAN+rVV10": 3.2, "HSE06-D3(BJ)": 2.0, "rev-vdW-DF2": 3.2, "RPBE": null}, "spread_in_decades": 1.2}, {"celsius": 300, "log10_per_second": {"r²SCAN+rVV10": 4.8, "HSE06-D3(BJ)": 3.8, "rev-vdW-DF2": 4.8, "RPBE": null}, "spread_in_decades": 1.0}, {"celsius": 400, "log10_per_second": {"r²SCAN+rVV10": 5.9, "HSE06-D3(BJ)": 5.1, "rev-vdW-DF2": 6.0, "RPBE": null}, "spread_in_decades": 0.9}]}, {"of": "Backwards from the path's end over saddle 3. The molecule can desorb instead, so this doesn't rank gases by how readily they react.", "rates": [{"celsius": 100, "log10_per_second": {"r²SCAN+rVV10": -7.2, "HSE06-D3(BJ)": -8.0, "rev-vdW-DF2": -7.3, "RPBE": null}, "spread_in_decades": 0.8}, {"celsius": 200, "log10_per_second": {"r²SCAN+rVV10": -3.4, "HSE06-D3(BJ)": -4.1, "rev-vdW-DF2": -3.5, "RPBE": null}, "spread_in_decades": 0.7}, {"celsius": 300, "log10_per_second": {"r²SCAN+rVV10": -1.0, "HSE06-D3(BJ)": -1.5, "rev-vdW-DF2": -1.1, "RPBE": null}, "spread_in_decades": 0.5}, {"celsius": 400, "log10_per_second": {"r²SCAN+rVV10": 0.7, "HSE06-D3(BJ)": 0.3, "rev-vdW-DF2": 0.7, "RPBE": null}, "spread_in_decades": 0.4}]}]}, "notes": ["Where two minima follow each other on the path, the saddle between them wasn't located. They can differ in conformation or in bonding.", "HSE06-D3(BJ)'s exact exchange is on VASP's coarser grid (PRECFOCK = Fast). "], "states": {"about": "All of these are r²SCAN+rVV10's, unless a key names another method. An atom's number is its place in the cell, and a bonded neighbour is any atom within about 1.3 times the sum of the covalent radii, which at a saddle can be a mere contact. Energies count from the surface before the step, with any arriving gas far away. An imaginary wavenumber is from DFT's curvature along a direction that the optimiser's model gave, so its size is roughly a lower limit. Stiff vibrations are the harmonic ones above 1300 cm⁻¹, of the atoms around the reacting bonds alone. A slab's gap and edges are those of the whole thin slab at its k-points, surface states and underside included, so they aren't the material's own. Where a molecule has no bound empty level, its LUMO is a state of its box. The dipole is the whole cell's, and is positive where its positive end is on top. Bader's charges are from VASP's smooth valence density, in basins that critic2 found, and in tests lay up to 0.23 e from those of our DFT code (about 6% of Si's, and 10% of H's). ", "in_order": [{"state": "the surface before the step", "is": "a minimum", "lengths_Å": {"O114–H135": 0.96}, "stiff_vibrations_per_cm": [3584, 3805], "bonded_neighbours_Å": {"O114": "H135 0.96, Al110 1.83, Al100 1.94", "O128": "H151 0.97, Al109 1.82, Al100 1.92", "H135": "O114 0.96"}, "bader_charges_e": {"O114": -1.45, "O128": -1.52, "H135": 0.61}, "gap_eV": {"r²SCAN+rVV10": 4.96, "HSE06-D3(BJ)": 5.6}, "band_edges_from_the_vacuum_eV": {"r²SCAN+rVV10": {"highest_filled": -5.57, "lowest_empty": -0.6}, "HSE06-D3(BJ)": {"highest_filled": -6.36, "lowest_empty": -0.76}}, "dipole_e_Å": 0.85}, {"state": "the arriving gas", "is": "a molecule of InC₇H₁₈N", "lengths_Å": {"In155–C156": 2.18}, "bonded_neighbours_Å": {"In155": "C160 2.18, C156 2.18, C164 2.20, N167 2.42", "C156": "H159 1.09, H158 1.09, H157 1.09, In155 2.18"}, "bader_charges_e": {"In155": 1.22, "C156": -0.31}, "homo_lumo_gap_eV": {"r²SCAN+rVV10": 4.9, "HSE06-D3(BJ)": 5.14}}, {"state": "the adsorbed complex", "is": "a minimum off the path, the lowest that was found with the gas whole, which may lie at another site", "energy_eV": -0.84, "lengths_Å": {"In155–C156": 2.2, "In155–O129": 2.72, "C160–H142": 2.21}, "bonded_neighbours_Å": {"O129": "H152 0.98, Al110 1.84, Al101 1.99", "H142": "O122 0.96", "In155": "C160 2.20, C156 2.20, C164 2.22, N167 2.63", "C156": "H159 1.09, H158 1.09, H157 1.10, In155 2.20", "C160": "H163 1.09, H161 1.09, H162 1.10, In155 2.20"}, "bader_charges_e": {"O129": -1.51, "H142": 0.65, "In155": 1.28, "C156": -0.33, "C160": -0.42, "sum over the atoms from the gas": 0.01}, "gap_eV": {"r²SCAN+rVV10": 4.67, "HSE06-D3(BJ)": 5.02}, "dipole_e_Å": 1.11}, {"state": "the path's start", "is": "a minimum", "energy_eV": -0.72, "lengths_Å": {"H135–C156": 3.8, "In155–O128": 2.92, "O114–H135": 0.96, "In155–C156": 2.2}}, {"state": "saddle 1", "is": "a saddle", "energy_eV": -0.55, "lengths_Å": {"H135–C156": 3.57, "In155–O128": 2.39, "O114–H135": 0.96, "In155–C156": 2.2}, "angles_deg": {"O114–H135–C156": 77, "In155–C156–H135": 84, "C156–In155–O128": 107}, "bonded_neighbours_Å": {"O114": "H135 0.96, Al110 1.81, Al100 1.91", "O128": "H151 0.98, Al109 1.85, Al100 2.00, In155 2.39", "H135": "O114 0.96", "In155": "C156 2.20, C160 2.20, C164 2.23, O128 2.39", "C156": "H159 1.09, H158 1.09, H157 1.09, In155 2.20"}, "bader_charges_e": {"O114": -1.5, "O128": -1.49, "H135": 0.64, "In155": 1.31, "C156": -0.34}, "gap_eV": {"r²SCAN+rVV10": 3.98, "HSE06-D3(BJ)": 4.57}, "dipole_e_Å": 0.47, "other_bonds_since_the_reactants": "In155–N167 parted"}, {"state": "intermediate 1", "is": "a minimum", "energy_eV": -0.57, "lengths_Å": {"H135–C156": 3.52, "In155–O128": 2.37, "O114–H135": 0.96, "In155–C156": 2.19}, "other_bonds_since_the_reactants": "In155–N167 parted"}, {"state": "saddle 2", "is": "a saddle", "energy_eV": -0.43, "lengths_Å": {"H135–C156": 2.71, "In155–O128": 2.68, "O114–H135": 0.96, "In155–C156": 2.19}, "angles_deg": {"O114–H135–C156": 98, "In155–C156–H135": 81, "C156–In155–O128": 121}, "bonded_neighbours_Å": {"O114": "H135 0.96, Al110 1.82, Al100 1.92", "O128": "H151 0.98, Al109 1.84, Al100 1.93", "H135": "O114 0.96", "In155": "C156 2.19, C160 2.21, C164 2.21", "C156": "H159 1.09, H158 1.09, H157 1.09, In155 2.19"}, "bader_charges_e": {"O114": -1.5, "O128": -1.5, "H135": 0.65, "In155": 1.29, "C156": -0.32}, "gap_eV": {"r²SCAN+rVV10": 4.07, "HSE06-D3(BJ)": 4.62}, "dipole_e_Å": 0.44, "other_bonds_since_the_reactants": "In155–N167 parted"}, {"state": "intermediate 2", "is": "a minimum", "energy_eV": -0.8, "lengths_Å": {"H135–C156": 2.89, "In155–O128": 3.06, "O114–H135": 0.98, "In155–C156": 2.21}, "other_bonds_since_the_reactants": "O114–In155 formed, and In155–N167 parted"}, {"state": "intermediate 3", "is": "a minimum", "energy_eV": -1.09, "lengths_Å": {"H135–C156": 3.0, "In155–O128": 3.25, "O114–H135": 0.98, "In155–C156": 2.2}, "bonded_neighbours_Å": {"O114": "H135 0.98, Al110 1.86, Al100 2.04, In155 2.37", "O128": "H151 0.97, Al109 1.82, Al100 1.90", "H135": "O114 0.98", "In155": "C160 2.19, C156 2.20, C164 2.22, O114 2.37", "C156": "H158 1.09, H159 1.10, H157 1.10, In155 2.20"}, "bader_charges_e": {"O114": -1.46, "O128": -1.52, "H135": 0.64, "In155": 1.31, "C156": -0.29}, "gap_eV": {"r²SCAN+rVV10": 4.37, "HSE06-D3(BJ)": 4.86}, "dipole_e_Å": 0.51, "other_bonds_since_the_reactants": "O114–In155 formed, and In155–N167 parted"}, {"state": "saddle 3", "is": "a saddle", "energy_eV": -0.09, "lengths_Å": {"H135–C156": 1.48, "In155–O128": 2.38, "O114–H135": 1.19, "In155–C156": 2.49}, "angles_deg": {"O114–H135–C156": 169, "In155–C156–H135": 57, "C156–In155–O128": 133}, "imaginary_wavenumber_per_cm": 1209, "bonded_neighbours_Å": {"O114": "H135 1.19, Al110 1.82, Al100 1.94, In155 2.31", "O128": "H151 0.98, Al109 1.85, Al100 2.01, In155 2.38", "H135": "O114 1.19, In155 2.10", "In155": "H135 2.10, C160 2.17, C164 2.21, C156 2.49, O114 2.31, O128 2.38", "C156": "H159 1.10, H157 1.10, H158 1.10, In155 2.49"}, "bader_charges_e": {"O114": -1.48, "O128": -1.5, "H135": 0.49, "In155": 1.43, "C156": -0.41}, "gap_eV": {"r²SCAN+rVV10": 4.36, "HSE06-D3(BJ)": 4.84}, "dipole_e_Å": 0.75, "other_bonds_since_the_reactants": "In155–N167 parted"}, {"state": "the path's end", "is": "a minimum", "energy_eV": -1.54, "lengths_Å": {"H135–C156": 1.09, "In155–O128": 2.29, "O114–H135": 3.13, "In155–C156": 3.4}, "bonded_neighbours_Å": {"O114": "Al110 1.80, Al100 1.88, In155 2.08", "O128": "H151 0.98, Al109 1.85, Al100 2.08, In155 2.29", "H135": "C156 1.09", "In155": "O114 2.08, O128 2.29, C160 2.18, C164 2.21", "C156": "H158 1.09, H159 1.09, H157 1.09, H135 1.09"}, "bader_charges_e": {"O114": -1.5, "O128": -1.49, "H135": -0.02, "In155": 1.46, "C156": 0.03}, "gap_eV": {"r²SCAN+rVV10": 4.63, "HSE06-D3(BJ)": 5.1}, "dipole_e_Å": 0.92, "other_bonds_since_the_reactants": "O114–In155 formed, and In155–N167 parted"}, {"state": "the surface after the step", "is": "a minimum", "lengths_Å": {"In155–O128": 2.29}, "bonded_neighbours_Å": {"O114": "Al110 1.80, Al100 1.88, In155 2.07", "O128": "H151 0.98, Al109 1.86, Al100 2.09, In155 2.29", "In155": "O114 2.07, O128 2.29, C160 2.18, C164 2.21"}, "bader_charges_e": {"O114": -1.5, "O128": -1.49, "In155": 1.45}, "gap_eV": {"r²SCAN+rVV10": 4.6, "HSE06-D3(BJ)": 5.1}, "band_edges_from_the_vacuum_eV": {"r²SCAN+rVV10": {"highest_filled": -5.38, "lowest_empty": -0.78}, "HSE06-D3(BJ)": {"highest_filled": -5.93, "lowest_empty": -0.83}}, "dipole_e_Å": 0.9, "other_bonds_since_the_reactants": "O114–In155 formed, and In155–N167 parted"}, {"state": "the leaving gas", "is": "a molecule of CH₄", "lengths_Å": {"H135–C156": 1.09}, "bonded_neighbours_Å": {"H135": "C156 1.09", "C156": "H158 1.09, H135 1.09, H157 1.09, H159 1.09"}, "bader_charges_e": {"H135": -0.05, "C156": 0.07}, "homo_lumo_gap_eV": {"r²SCAN+rVV10": 9.68, "HSE06-D3(BJ)": 10.15}}]}, "structures": {"about": "Positions in Å of the reacting groups and the atoms that hold them, with the vacuum along +z. The slab is periodic in its plane, so two bonded atoms may be printed a cell apart. The minima and saddles are r²SCAN+rVV10's.", "the path's start": "Al100 1.79 5.21 11.41; Al109 3.57 3.14 11.72; Al110 2.73 7.79 11.72; O114 1.63 6.68 12.64; O128 3.18 4.66 12.65; H135 0.83 7.21 12.75; H151 3.93 5.29 12.64; In155 2.86 5.15 15.51; C156 0.71 4.72 15.62; H157 0.12 5.38 14.98; H158 0.39 4.93 16.65; H159 0.45 3.68 15.40; C160 3.46 7.26 15.60; H161 3.18 7.68 16.57; H162 4.54 7.39 15.48; H163 2.93 7.83 14.84; C164 4.44 3.60 15.58; C165 4.99 3.40 16.99; C166 3.89 3.43 18.04; N167 3.18 4.72 18.08; C168 4.03 5.78 18.63; C169 1.97 4.61 18.87; H170 4.04 2.66 15.19; H171 5.24 3.93 14.91; H172 5.51 2.44 17.09; H173 5.73 4.17 17.22; H174 3.14 2.67 17.80; H175 4.29 3.20 19.04; H176 3.46 6.70 18.70; H177 4.89 5.96 17.98; H178 4.39 5.51 19.64; H179 1.42 5.55 18.85; H180 2.19 4.36 19.92; H181 1.33 3.83 18.46", "saddle 1": "Al100 1.77 5.21 11.40; Al109 3.58 3.12 11.71; Al110 2.73 7.79 11.72; O114 1.65 6.66 12.64; O128 3.21 4.65 12.68; H135 0.84 7.18 12.79; H151 3.96 5.28 12.62; In155 2.94 4.63 15.06; C156 0.79 4.82 15.48; H157 0.31 5.67 14.98; H158 0.78 5.03 16.56; H159 0.21 3.91 15.33; C160 4.04 6.46 15.57; H161 4.17 6.52 16.66; H162 5.04 6.49 15.12; H163 3.47 7.35 15.27; C164 4.26 2.89 15.51; C165 4.18 2.34 16.93; C166 2.93 1.49 17.16; N167 1.71 2.28 17.20; C168 1.51 2.90 18.50; C169 0.55 1.50 16.83; H170 4.16 2.04 14.82; H171 5.27 3.30 15.35; H172 5.05 1.70 17.15; H173 4.22 3.15 17.67; H174 2.85 0.79 16.32; H175 3.04 0.88 18.07; H176 0.63 3.54 18.48; H177 2.38 3.51 18.76; H178 1.37 2.15 19.30; H179 -0.35 2.11 16.89; H180 0.40 0.61 17.48; H181 0.64 1.15 15.79", "saddle 2": "Al100 1.79 5.21 11.42; Al109 3.57 3.14 11.72; Al110 2.73 7.80 11.71; O114 1.67 6.67 12.66; O128 3.20 4.69 12.64; H135 0.87 7.17 12.85; H151 3.97 5.29 12.57; In155 2.60 5.62 15.08; C156 0.66 6.56 15.48; H157 0.72 7.58 15.08; H158 0.50 6.62 16.56; H159 -0.19 6.04 15.04; C160 4.22 7.08 15.50; H161 4.33 7.07 16.59; H162 5.21 6.83 15.08; H163 3.95 8.10 15.22; C164 3.30 3.60 15.63; C165 2.62 2.72 16.68; C166 1.25 2.18 16.29; N167 0.19 3.17 16.14; C168 -0.03 3.90 17.38; C169 -1.04 2.50 15.76; H170 3.36 3.06 14.68; H171 4.34 3.78 15.94; H172 3.24 1.83 16.88; H173 2.55 3.24 17.64; H174 1.33 1.65 15.32; H175 0.94 1.42 17.04; H176 -0.86 4.60 17.24; H177 0.85 4.49 17.64; H178 -0.27 3.23 18.22; H179 -1.84 3.24 15.61; H180 -1.39 1.79 16.53; H181 -0.88 1.94 14.83", "saddle 3": "Al100 1.78 5.21 11.40; Al109 3.58 3.11 11.71; Al110 2.68 7.78 11.75; O114 1.64 6.63 12.70; O128 3.25 4.66 12.66; H135 1.13 7.03 13.70; H151 4.03 5.23 12.56; In155 2.46 5.69 14.65; C156 0.74 7.45 15.07; H157 1.07 8.50 15.02; H158 0.91 7.14 16.11; H159 -0.34 7.39 14.93; C160 4.22 6.61 15.52; H161 4.32 6.29 16.56; H162 5.14 6.34 14.98; H163 4.12 7.70 15.51; C164 1.33 3.99 15.48; C165 -0.18 4.19 15.59; C166 -0.93 2.89 15.89; N167 -2.31 2.87 15.38; C168 -3.10 4.00 15.83; C169 -2.96 1.62 15.77; H170 1.56 3.09 14.88; H171 1.76 3.81 16.47; H172 -0.40 4.94 16.36; H173 -0.60 4.61 14.66; H174 -0.41 2.05 15.41; H175 -0.92 2.69 16.98; H176 -4.10 3.93 15.40; H177 -2.64 4.94 15.49; H178 -3.19 4.04 16.93; H179 -3.96 1.58 15.33; H180 -3.06 1.54 16.87; H181 -2.38 0.77 15.41", "the path's end": "Al100 1.77 5.22 11.38; Al109 3.58 3.11 11.72; Al110 2.64 7.76 11.75; O114 1.59 6.61 12.65; O128 3.28 4.65 12.70; H135 -0.12 7.48 15.12; H151 4.09 5.20 12.57; In155 2.39 5.88 14.42; C156 0.35 8.28 15.70; H157 1.17 8.71 15.13; H158 0.74 7.87 16.64; H159 -0.40 9.04 15.93; C160 3.84 7.07 15.52; H161 3.70 6.94 16.59; H162 4.87 6.79 15.27; H163 3.70 8.14 15.29; C164 1.23 4.34 15.51; C165 -0.29 4.47 15.56; C166 -0.99 3.16 15.94; N167 -2.35 3.06 15.39; C168 -3.20 4.17 15.80; C169 -2.95 1.80 15.79; H170 1.51 3.38 15.04; H171 1.65 4.31 16.52; H172 -0.56 5.26 16.28; H173 -0.70 4.81 14.60; H174 -0.42 2.33 15.51; H175 -1.00 3.03 17.04; H176 -4.19 4.04 15.34; H177 -2.78 5.11 15.44; H178 -3.32 4.23 16.89; H179 -3.93 1.70 15.32; H180 -3.08 1.72 16.89; H181 -2.31 0.97 15.47"}, "run_times": ["search for the step's paths with the learned potential PET-MAD and D3(BJ) (181 atoms): 5,036 s on 16 vCPUs (Intel Xeon).", "first guesses at the step's saddles with the learned potential PET-MAD and D3(BJ) (181 atoms): 901 s on 16 vCPUs (AMD EPYC).", "searches for saddles and their ends with a learned potential, and not DFT, 3 runs (181 atoms): 24 to 321 s each on one shared H100.", "turning groups about their bonds, with no energies: 5 s on 4 vCPUs (AMD EPYC).", "relaxations with a learned potential, and not DFT, 2 runs (176 to 181 atoms): 34 to 53 s each on one shared H100.", "checks of the proposed structures with the learned potential PET-MAD and D3(BJ), 2 runs (181 atoms): 107 to 305 s each on 8 vCPUs (AMD EPYC, Intel Xeon).", "r²SCAN+rVV10 relaxation in VASP, with the learned potential PET-MAD choosing the steps, 12 runs (154 to 181 atoms): 508 to 1,093 s each on 32 vCPUs (AMD EPYC, Intel Xeon).", "r²SCAN+rVV10 single point in VASP, after a rough start in RPBE, 20 runs (154 to 181 atoms): 323 to 669 s each on 32 vCPUs (AMD EPYC, Intel Xeon).", "r²SCAN+rVV10 relaxation of a molecule in VASP, with the learned potential PET-MAD choosing the steps, 3 runs (5 to 27 atoms): 102 to 594 s each on 8 vCPUs (AMD EPYC, Intel Xeon).", "r²SCAN+rVV10 single point of a molecule in VASP, after a rough start in RPBE, 3 runs (5 to 27 atoms): 92 to 285 s each on 8 vCPUs (AMD EPYC, Intel Xeon).", "r²SCAN+rVV10 search for saddles and their ends in VASP, with the learned potential PET-MAD choosing the steps, 3 runs (181 atoms): 9,642 to 22,579 s each on 32 vCPUs (AMD EPYC).", "search for the lowest product with the learned potential PET-MAD and D3(BJ) (181 atoms): 855 s on 16 vCPUs (AMD EPYC).", "relaxations with the learned potential PET-MAD and D3(BJ) (176 atoms): 496 s on 16 vCPUs (AMD EPYC).", "rev-vdW-DF2 single point in VASP, after a rough start in RPBE, 9 runs (154 to 181 atoms): 289 to 421 s each on 16 vCPUs (AMD EPYC, Intel Xeon).", "RPBE single point in VASP, after a rough start in RPBE, 9 runs (154 to 181 atoms): 216 to 369 s each on 16 vCPUs (AMD EPYC, Intel Xeon).", "HSE06-D3(BJ) single point in VASP, after a rough start in RPBE, 9 runs (154 to 181 atoms): 426 to 1,602 s each on 32 vCPUs (AMD EPYC, Intel Xeon).", "rev-vdW-DF2 single point of a molecule in VASP, after a rough start in RPBE, 2 runs (5 to 27 atoms): 29 to 142 s each on 8 vCPUs (AMD EPYC).", "RPBE single point of a molecule in VASP, after a rough start in RPBE, 2 runs (5 to 27 atoms): 16 to 76 s each on 8 vCPUs (AMD EPYC).", "HSE06-D3(BJ) single point of a molecule in VASP, after a rough start in RPBE, 2 runs (5 to 27 atoms): 23 to 121 s each on 8 vCPUs (AMD EPYC).", "r²SCAN+rVV10 force constants by finite differences in VASP, 8 runs (154 to 181 atoms): 3,928 to 17,363 s each on 32 vCPUs (AMD EPYC, Intel Xeon).", "r²SCAN+rVV10 force constants by finite differences in VASP, 2 runs (5 to 27 atoms): 497 to 6,818 s each on 8 vCPUs (AMD EPYC, Intel Xeon)."]}